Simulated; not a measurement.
{"molecule": "GeH2Cl2", "what": "The cross section and rate for the ionisation of dichlorogermane by electrons, with its polarisability, in the gas", "formula": "H2Cl2Ge", "about": "Each species is calculated as one molecule in vacuum, in its lowest form found. Molecules are chosen to fill series, and some have never been made.", "series": ["The ions of MH2Cl2, in the gas", "The ions of GeCl2X2, in the gas", "The ions of GeH2X2, in the gas", "The ions of GeHₙCl2, in the gas", "The ions of GeH₄₋ₙClₙ, in the gas", "The ions of GeH2Clₙ, in the gas"], "method": {"structure": "The lowest form found of the neutral, a singlet, from starts that the learned potential OrbMol-v2 proposed. It was relaxed in ωB97X-D3(BJ), in PySCF.", "cross_section": "The binary-encounter-Bethe (BEB) model of Kim and Rudd (Phys. Rev. A 50, 3954), a formula with no fitted constant, on the binding and kinetic energies of Hartree–Fock orbitals from PySCF 2.15.1. Those are in def2-TZVP. The level with the largest share (95%) of the orbital that ωB97X-D3(BJ)'s ion lacks is moved to ωB97M-V's vertical ionisation energy, as is any that lies above that, and the others keep Hartree–Fock's energies, which are often too deep. The rates depend strongly on those levels, so they're rougher than the peak. It's the total over all the ions that a collision gives, but leaves out excitation followed by autoionisation. Orbitals of like energies are listed together. Atoms beyond Ne have that basis uncontracted, and SBKJC core potentials, after Huo and Kim (Chem. Phys. Lett. 319, 576). Ionisation from those cores is left out.", "on_G₀W₀'s_levels": "The same sum, on ωB97X-D3(BJ)'s orbitals in that basis, with their binding energies from PySCF's G₀W₀ (density-fitted, by analytic continuation), and with no level moved. Each estimates a band of the photoelectron spectrum, without spin–orbit coupling, though beyond about 20 eV a real band often breaks up into satellites. Levels that DFT puts deeper than 40 eV only keep DFT's energies, and are marked so. A level's make-up is Löwdin's, in the free atoms' orbitals.", "dipole_and_polarisability": "ωB97M-V without its VV10 term, in PySCF, with all electrons in x2c-TZVPPall and diffuse functions. The polarisability is the electronic part alone, from the dipole in small static fields."}, "checks_against_measurements": ["On 13 measured peak cross sections of main-group molecules (etchants, CO2 and halides of Si, Ga, Ge and Sn), BEB on Hartree–Fock's levels is off by a mean of 1.54 Å² (20.6%), and it misses the limits that were set beforehand (20% in values, 50% in their differences, and 85% of those with the right sign). Its mean signed error is -9.8%, and its largest is 3.71 Å². Its differences between related molecules are 38% off, and 10 of the 11 that are clearly not zero have the right sign. On those 13, BEB on G₀W₀'s levels is off by 22.7%, and misses the limits too. On 7 more (alcohols, oxides of nitrogen and C2H2), which are too few to judge, the two are off by 12.5% and 20.6%, or 16.1% and 19.5% with a rough value for SiMe4.", "The rates, and the cross sections away from the peak, aren't checked.", "On 240 measured photoelectron bands up to 20 eV, of 50 small closed-shell molecules with no metal (matched in order), G₀W₀ is off by a mean of 0.24 eV (1.6%) and at most 1.0 eV, which passes the limit of 3% that was set beforehand. On 58 measured first bands of closed shells, many with heavy atoms, G₀W₀ is off by a mean of 0.15 eV (1.3%) and at most 0.5 eV, which passes the limit of 3% that was set beforehand. Radicals' aren't checked.", "On 16 measured polarisabilities (of hydrides, halides, three metallocenes and OsO4), ωB97M-V is off by a mean of 0.31 Å³ (3.6%), which passes the limit of 6% that was set beforehand, as do its trends. It had no case like this one, so this counts as unchecked."], "vertical_ionisation_energy_eV": {"ωB97M-V": 11.48, "PBE0-D3(BJ)": 11.12, "r²SCAN-D4": 10.88, "B2GP-PLYP-D3(BJ)": 11.39, "CCSD(T)": 11.59}, "Hartree–Fock_orbitals_[binding_eV,kinetic_eV,electrons]": [[12.3, 21.8, 2, "moved to the ionisation energy"], [12.5, 24.2, 2], [12.9, 22.8, 4], [14.6, 21.7, 2], [14.7, 18.7, 2], [15.1, 14.9, 2], [20.4, 12.6, 2], [29.5, 14.7, 2], [30.2, 13.0, 2]], "BEB_cross_section_Å²": {"12 eV": 0.0595, "15 eV": 1.04, "20 eV": 3.63, "30 eV": 7.02, "50 eV": 9.58, "70 eV": 9.95, "100 eV": 9.47, "200 eV": 7.22, "500 eV": 4.09, "1000 eV": 2.44}, "its_peak": {"eV": 68, "Å²": 9.95}, "BEB_rate_coefficient_for_Maxwellian_electrons_m³_per_s": {"kT = 2 eV": {"value": 1.4e-16, "with_the_methods'_highest_and_lowest_ionisation_energies": [1.4e-16, 1.7e-16]}, "kT = 3 eV": {"value": 1.5e-15, "with_the_methods'_highest_and_lowest_ionisation_energies": [1.5e-15, 1.7e-15]}, "kT = 5 eV": {"value": 1.2e-14, "with_the_methods'_highest_and_lowest_ionisation_energies": [1.2e-14, 1.3e-14]}, "kT = 10 eV": {"value": 6.8e-14, "with_the_methods'_highest_and_lowest_ionisation_energies": [6.8e-14, 7.1e-14]}}, "on_G₀W₀'s_levels": {"G₀W₀_levels_[binding_eV,kinetic_eV,electrons,make-up]": [[11.8, 23.3, 4, "86% Cl 3p"], [12.2, 23.0, 4, "94% Cl 3p"], [14.0, 18.6, 2, "58% Cl 3p, 23% Ge 4p"], [14.0, 21.8, 2, "80% Cl 3p"], [14.4, 14.7, 2, "39% Ge 4p, 35% H 1s"], [19.0, 12.8, 2, "40% Ge 4s, 24% H 1s"], [24.9, 14.8, 2, "87% Cl 3s"], [25.8, 12.8, 2, "78% Cl 3s"]], "BEB_cross_section_Å²": {"12 eV": 0.037, "15 eV": 1.4, "20 eV": 4.2, "30 eV": 7.89, "50 eV": 10.5, "70 eV": 10.8, "100 eV": 10.3, "200 eV": 7.75, "500 eV": 4.36, "1000 eV": 2.6}, "its_peak": {"eV": 66, "Å²": 10.9}, "BEB_rate_coefficient_for_Maxwellian_electrons_m³_per_s": {"kT = 2 eV": 1.8e-16, "kT = 3 eV": 1.9e-15, "kT = 5 eV": 1.4e-14, "kT = 10 eV": 7.7e-14}, "agreement": "Its first level, at 11.74 eV, is 2% above ωB97M-V's vertical ionisation energy without its spin–orbit shift. Its peak is 9% above that on Hartree–Fock's levels, and its rate at kT = 3 eV is 21% above theirs."}, "in_ωB97M-V": {"dipole_moment_D": 2.01, "mean_polarisability_Å³": 8.78}, "atoms_in_ωB97X-D3(BJ)_Å": "Ge 0.000 0.000 0.000; H -0.125 -1.090 -1.057; H -1.305 0.669 0.415; Cl 0.900 -0.854 1.737; Cl 1.321 1.505 -0.741", "run_times": ["ωB97X-D3(BJ) relaxations of a neutral species, with its vibrations, and its single points in four functionals and with spin–orbit coupling, and its ions at that structure, its Hartree–Fock orbitals and its dipole in small fields, in PySCF (5 atoms): 148 s on 4 vCPUs (AMD EPYC).", "ωB97X-D3(BJ) single points of a neutral and its cation, with the neutral's Hartree–Fock orbitals and G0W0 levels, in PySCF (5 atoms): 55 s on 4 vCPUs (Intel Xeon)."]}